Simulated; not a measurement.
{"what": "The least recoil energy that knocks F off a surface, as in sputtering and in the ion step of plasma atomic layer etching", "surface": "Si(100)-(2×1), with one OH and one H on each dimer, and every OH on the same side of the row, then modified (OH replaced by F: 3 in the cell, or 2.5 per nm²)", "kick": "It's given to the F atom, along the outward normal.", "series": "Other records change the material, its ending, the modifier, its coverage, the kicked atoms or the angle.", "method": "Born–Oppenheimer molecular dynamics in plane-wave PAW DFT, with r²SCAN in VASP, a cutoff of 400 eV and no dipole correction. It has a shifted 2×2 mesh, Gaussian smearing of 0.08 eV, whose free energy it follows, and the PAW files F, H, O and Si.", "search": "The kicked atoms are given one common velocity, and the rest start still, at 0 K. Velocity Verlet moves them on VASP's forces, with no thermostat and a time step that keeps each move under about 0.1 Å. As bonds stretch, the electrons are solved again from spin-polarised starts, and a lower state is taken. A trial near the threshold then goes back to about where that state became the lower. The energy that it still gains is added to the outward motion of the kicked atoms and their ligands. A trial ends once the leading atom has turned back, or has come clear, with whatever it carries, by 2.5 Å more than the covalent radii's sum and at least 4 Å, or by 0.8 Å less once it's over the whole slab and pulled by under 0.2 eV/Å. One that does neither in 1.6 ps or 700 steps, or that nears the slab's next image, counts as not leaving. One that is clear counts as leaving if it has energy to spare. That is its kinetic energy along the normal, less the binding that remains and the numerical drift of the total energy, of which a hot molecule, or one with atoms that weren't kicked, is charged only its rise's share. The binding comes from the slab and the fragment calculated apart, each neutral and as it stands. Kicks are tried until one that takes it off and one that doesn't lie within 6%. That assumes that a stronger kick never does less, which can fail where the atom runs into others or can take them with it. Where that seemed likely, a weaker kick was tried too.", "limits": "This is one site and one direction, and counts only the first flight. What leaves is taken to be neutral, and the electrons stay in their lowest state that was found. Their total spin is free to change, which a real flight may be too quick for, and would then cost more. There are no vibrations, which would spread the threshold, and no spin–orbit coupling, which would lower it for a heavy open-shell atom. It isn't the ion energy at which sputtering begins, since an ion passes on only part of its energy, and that has to be turned outwards.", "check_against_measurements": "Three thresholds in r²SCAN were checked against electron-beam damage. A threshold's largest part is the energy to free an atom, which was checked by 24 elements' cohesive energies, without zero-point or spin–orbit terms. In r²SCAN those are a mean of 0.36 eV (6%) off, and the differences between elements 0.51 eV (25%), of which 94% have the right sign. The three thresholds meet the marks that were set beforehand, but those differences miss theirs, of 20%, so a comparison between elemental solids is rough. Its bonds to other elements weren't checked.", "slab": "F₃H₂₁OSi₅₆, over 118 Å². The slab was cut from the bulk crystal, with 7 atomic layers and an H-capped back. The lowest 2 layers and their H are held. The best arrangements from annealing with the learned potential PET-MAD-S were at most 0.01 eV lower in DFT. The modified layer is the lowest, in r²SCAN+rVV10 in our DFT code, of those that learned potentials proposed after 4,084 trial structures. A plasma leaves a layer that is less ordered, and often thicker. Its lattice is r²SCAN+rVV10's, from our DFT code. Its free atoms were relaxed in r²SCAN in VASP, to a largest force of 0.02 eV/Å.", "threshold_in_r²SCAN": {"eV": 6.7, "between_eV": [6.536, 6.895], "found": "where the spare energy vanishes, by interpolation", "the_F_leaves_just_above_it_as": "F", "ratio_to_the_frozen_removal_energy": 1.16}, "the_kicked_atoms": {"about": "In r²SCAN, before the kick. Bonds are judged by distance, up to 1.25 times the covalent radii's sum, but none is counted between a compound's cations, and only one for an H on a non-metal. Bader's charges scatter by about 0.1 e between like atoms, and divide a bond between the host's own atoms unreliably.", "kicked_mass_Da": 19.0, "depth_of_the_F_under_the_highest_atom_Å": 0.6, "bonds_to_the_rest_Å": {"F–Si": [1.62]}, "Bader_charges_e": {"the_kicked_F": -0.86, "mean_of_the_atoms_that_hold_it": {"Si": 0.77}}, "the_slab's_gap_on_these_k_points_eV": 1.57}, "frozen_removal_energy": {"about": "The energy to take the kicked atoms far away with every atom frozen, theirs and the slab's, as single points on the r²SCAN structure. The slab and the free atoms are each neutral, and each the lowest that a few starting spins led to. The other methods start from r²SCAN's electronic states, and only rVV10 has long-range dispersion. Nothing relaxes, so it's more than a desorption energy.", "eV": {"r²SCAN": 5.79, "r²SCAN+rVV10": 5.82, "PBEsol": 6.15, "RPBE": 5.57, "HSE06": 5.68}, "the_methods": "agree that it costs energy", "spread_eV": 0.58, "spread_%_of_r²SCAN's": 10.1, "moments_in_r²SCAN_μB": {"free F": 1, "the slab that is left": 1.0}}, "trials_in_r²SCAN": [{"kick_eV": 6.536, "outcome": "F comes clear, but would fall back", "after_fs": 87, "steps_calculated": 60, "highest_rise_Å": 3.33, "kinetic_energy_along_the_normal_eV": 0.46, "binding_that_remains_eV": 0.62, "spare_eV": -0.2, "gained_by_changes_of_spin_state_eV": 0.04, "drift_of_the_total_energy_%_of_the_kick": 0.7}, {"kick_eV": 6.895, "outcome": "F leaves", "after_fs": 66, "steps_calculated": 48, "highest_rise_Å": 3.1, "kinetic_energy_along_the_normal_eV": 0.97, "binding_that_remains_eV": 0.67, "spare_eV": 0.24, "gained_by_changes_of_spin_state_eV": 0.02, "drift_of_the_total_energy_%_of_the_kick": 1.0}, {"kick_eV": 8.405, "outcome": "F leaves", "after_fs": 49, "steps_calculated": 37, "highest_rise_Å": 3.18, "kinetic_energy_along_the_normal_eV": 2.71, "binding_that_remains_eV": 0.64, "spare_eV": 1.98, "gained_by_changes_of_spin_state_eV": 0.04, "drift_of_the_total_energy_%_of_the_kick": 1.2}], "the_slowest_flight_that_left": {"about": "In r²SCAN, after the kick of 6.895 eV. The rise, the kinetic energy and the pull are along the normal, for the centre of mass of the kicked atoms with any ligands that hung on them, less any that have broken away. Their moment is that within the PAW spheres, which hold only part of it.", "columns": ["fs", "rise_Å", "kinetic_energy_eV", "the_cell's_potential_energy_eV", "pull_back_eV_per_Å", "moment_μB"], "rows": [[6.72, 0.53, 5.32, 1.55, 3.82, 0.0], [14.71, 1.06, 3.5, 3.18, 2.93, 0.0], [23.71, 1.55, 2.3, 4.26, 2.06, 0.0], [34.21, 2.01, 1.61, 4.98, 1.12, 0.42], [47.71, 2.51, 1.19, 5.44, 0.55, 0.49], [62.71, 3.01, 1.0, 5.57, 0.26, 0.52]], "hardest_pull_eV_per_Å": 3.86, "at_a_rise_of_Å": 0.45, "as_F_comes_clear": {"angle_from_the_normal_deg": 18, "kinetic_energy_of_its_sideways_motion_eV": 0.1, "kinetic_energy_of_the_slab_eV": 0.3, "largest_move_of_an_atom_of_the_slab_Å": 1.23}}, "least_energy_of_a_particle_that_could_give_the_kick": {"about": "By the kinematics of one elastic head-on collision, from the r²SCAN threshold. They hold only for one direct hit from behind the atom, as by an electron that has crossed a thin foil, and aren't thresholds for a plasma's ions.", "an_ion_eV": {"He": 11.7, "Ne": 6.7, "Ar": 7.67, "Kr": 11.1, "Xe": 15.2}, "an_electron_keV": 55.0}, "tests_of_the_method": {"The frozen removal energy in r²SCAN on a Γ-centred 3×3 mesh": {"eV": 5.79, "difference_eV": 0.0, "difference_%": 0.0}}, "structure": {"about": "In Å, with atoms counted from 0.", "cell": [[10.872, 0.0, 0.0], [0.0, 10.872, 0.0], [0.0, 0.0, 25.0]], "symbols": ["Si", "Si", "Si", "Si", "Si", "Si", "Si", "Si", "Si", "Si", "Si", "Si", "Si", "Si", "Si", "Si", "H", "H", "H", "H", "H", "H", "H", "H", "H", "H", "H", "H", "H", "H", "H", "H", "Si", "Si", "Si", "Si", "Si", "Si", "Si", "Si", "Si", "Si", "Si", "Si", "Si", "Si", "Si", "Si", "Si", "Si", "Si", "Si", "Si", "Si", "Si", "Si", "Si", "Si", "Si", "Si", "Si", "Si", "Si", "Si", "Si", "Si", "Si", "Si", "Si", "Si", "Si", "Si", "H", "H", "F", "O", "H", "F", "H", "H", "F"], "positions": [[5.436, 5.436, 2.928], [8.154, 8.154, 2.928], [5.436, 0.0, 2.928], [8.154, 2.718, 2.928], [0.0, 5.436, 2.928], [2.718, 8.154, 2.928], [0.0, 0.0, 2.928], [2.718, 2.718, 2.928], [9.513, 6.795, 4.287], [1.359, 9.513, 4.287], [9.513, 1.359, 4.287], [1.359, 4.077, 4.287], [4.077, 6.795, 4.287], [6.795, 9.513, 4.287], [4.077, 1.359, 4.287], [6.795, 4.077, 4.287], [4.63, 4.63, 2.006], [6.242, 6.242, 2.006], [7.348, 7.348, 2.006], [8.959, 8.959, 2.006], [4.632, 10.068, 2.0], [6.239, 0.804, 2.0], [7.35, 1.914, 2.0], [8.957, 3.522, 2.0], [0.804, 6.239, 2.0], [10.068, 4.632, 2.0], [3.522, 8.957, 2.0], [1.914, 7.35, 2.0], [0.806, 0.806, 2.006], [10.066, 10.066, 2.006], [1.912, 1.912, 2.006], [3.524, 3.524, 2.006], [8.172, 5.417, 5.644], [0.025, 8.13, 5.643], [8.136, 0.021, 5.643], [10.85, 2.742, 5.643], [2.695, 5.458, 5.642], [5.414, 8.173, 5.642], [2.738, 10.852, 5.643], [5.46, 2.692, 5.642], [1.359, 6.794, 7.083], [4.076, 9.511, 7.074], [1.359, 1.364, 6.925], [4.079, 4.076, 6.915], [6.792, 6.795, 6.929], [9.52, 9.513, 6.922], [6.799, 1.356, 7.08], [9.511, 4.08, 7.077], [-0.01, 5.442, 8.48], [2.721, 8.155, 8.479], [0.005, 10.872, 8.248], [2.718, 2.73, 8.24], [5.428, 5.427, 8.247], [8.161, 8.156, 8.24], [5.44, 10.86, 8.47], [8.155, 2.722, 8.476], [4.148, 6.727, 9.734], [6.863, 9.433, 9.728], [4.021, 1.43, 9.708], [6.726, 4.147, 9.732], [9.435, 6.87, 9.733], [1.29, 9.576, 9.739], [9.584, 1.295, 9.729], [1.418, 4.015, 9.723], [3.231, 4.912, 10.921], [5.945, 7.641, 10.954], [2.209, 0.531, 10.91], [4.953, 3.203, 10.955], [7.648, 5.939, 10.955], [10.37, 8.652, 10.953], [8.666, 10.359, 10.928], [0.499, 2.226, 10.943], [10.728, 8.291, 12.353], [0.152, 2.577, 12.348], [2.638, 0.186, 12.44], [5.454, 2.818, 12.482], [4.887, 2.276, 13.042], [8.257, 10.756, 12.444], [8.03, 5.565, 12.344], [5.566, 8.027, 12.341], [2.82, 5.276, 12.447]], "held_atoms": [0, 1, 2, 3, 4, 5, 6, 7, 8, 9, 10, 11, 12, 13, 14, 15, 16, 17, 18, 19, 20, 21, 22, 23, 24, 25, 26, 27, 28, 29, 30, 31], "kicked_atoms": [80], "direction_of_the_kick": [0, 0, 1], "moves_of_over_0.2_Å_by_the_end_of_the_trial_at_6.895_eV": {"Si 56": [-0.09, -0.07, 0.2], "Si 63": [0.07, 0.09, 0.21], "Si 64": [-0.05, 0.05, 0.39], "H 76": [0.67, 0.98, 0.3], "F 80": [0.33, -0.34, 3.1]}}, "run_times": ["r²SCAN relaxation in VASP (81 atoms): 522 s on 32 vCPUs (AMD EPYC).", "single point in VASP (r²SCAN), 7 runs (80 to 81 atoms): 149 to 335 s each on 32 vCPUs (AMD EPYC, Intel Xeon).", "single points of a free atom or molecule in VASP, in several spin states (r²SCAN) (1 atoms): 45 s on 16 vCPUs (AMD EPYC).", "a leg of a r²SCAN trajectory in VASP, 8 runs (81 atoms): 1,158 to 4,844 s each on 32 vCPUs (AMD EPYC).", "single points in VASP (r²SCAN, r²SCAN+rVV10, PBEsol, RPBE), 2 runs (80 to 81 atoms): 257 to 594 s each on 32 vCPUs (AMD EPYC, Intel Xeon).", "single points of a free atom or molecule in VASP, in several spin states (r²SCAN, r²SCAN+rVV10, PBEsol, RPBE) (1 atoms): 59 s on 16 vCPUs (AMD EPYC).", "r²SCAN single point in VASP, with Bader's charges by critic2 (81 atoms): 147 s on 32 vCPUs (Intel Xeon).", "single points in VASP (r²SCAN, HSE06), 2 runs (80 to 81 atoms): 833 to 1,512 s each on 32 vCPUs (AMD EPYC, Intel Xeon).", "single points of a free atom or molecule in VASP, in several spin states (r²SCAN, HSE06) (1 atoms): 47 s on 16 vCPUs (AMD EPYC)."]}